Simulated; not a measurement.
{"series": "H at one Ga vacancy (at Ga118, a vacancy of Ga) in a stack of SiO₂ on the polar faces of Al₀.₂₅Ga₀.₇₅N, by the number of passivating atoms", "what_changes": "the number of passivating atoms", "about": "These values are gathered from the members' own records, and the series may have further members that aren't given here. A pair of members is compared in the methods that have both. The methods disagree on it if two put it in opposite orders, each by more than any stated margin, and it's otherwise too close to tell if one is within that margin. Signs are counted likewise. A percentage is null where the mean size is within the margin. Agreement between methods doesn't show that they're right.", "quantities": [{"quantity": "the binding energy against the free atoms or radicals, in eV, with the Fermi level at mid-gap in Al₀.₂₅Ga₀.₇₅N", "methods_and_checks": ["Plane-wave PAW DFT, with waves that fade out about a cutoff of 510 eV and end at 561, the one k-point (¼, ¼, ¼) and 0.01 eV of Gaussian smearing. The meta-GGA r²SCAN and the screened hybrid HSE06 each relaxed all the atoms, at a fixed lattice. The learned potential PET-MAD proposed the forms. Each defect is in its lowest held charge, and a group such as OH is whole unless a note says otherwise. A layer's band edges are calculated apart, in the same functional on a k-mesh, and lined up by the potential at its inner atoms. They are the bulk material's, and lack a thin layer's confinement, though a monolayer's are those of the lone sheet. A crystal's have r²SCAN's shift from spin–orbit coupling, which nothing else has, and a glass's lie in the tails of its bands. Against 10 measured activation energies of H₂'s reaction with dangling bonds and of the H's loss, with zero-point terms, HSE06 was 0.35 eV off on average (16% of their size). That missed our marks, but beat predicting no change between like cases. The others' mean misses were: HISS 0.36 eV (17%), r²SCAN 0.39 eV (18%). At the Si and Ge of a channel, its barriers counted from H₂ in the gas were on average 0.33 eV too low (21%), and its energies to free an H atom 0.48 eV too high (18%). Some of the measured barriers count from H₂ dissolved in the oxide, which could move that first error by 0.1 eV (6%) either way. Those are all in Si, SiGe, SiC or SiO₂, and no other material's, passivant's or step's energy was checked. r²SCAN's anharmonic X–H stretches were on average 2.6% from 12 measured ones, some of them on free surfaces. That failed our check, as it did no better between like cases than predicting no change. Against 10 measured levels of dangling bonds at Si and SiC under SiO₂, HSE06 was 0.58 eV off on average (28% of the gap). That failed our check, as it did no better between like cases than predicting no change. On Si its +1/0 levels were on average 0.31 eV too low (28%), and its 0/−1 levels 0.13 eV too high (12%). On SiC those of a C adatom over a second-layer C, which may not be the measured centre, were 2.01 eV too high (62%). On the hollow site, which was tried afterwards, its +1/0 level was 0.43 eV too low (13%), and its 0/−1 level 0.92 eV too high (28%). Against 46 measured levels of main-group defects in bulk crystals, placed in the middle of such stacks' channels, HSE06 gave a value for 43, and was 0.13 eV off on average (7% of the gap). That missed our marks, but beat predicting no change between like cases. Against 24 measured levels of transition metals placed likewise, HSE06 was 0.18 eV off on average (13% of the gap). That passed our check. Against 9 measured levels in insulators, which are less surely assigned, HSE06 gave a value for 7, and was 0.54 eV off on average (8% of the insulator's calculated gap), mostly too low. That missed our marks, but beat predicting no change between like cases. Against 36 measured valence offsets at insulators, HSE06 was 0.73 eV off on average (36% of their size), mostly too low. That missed our marks, but beat predicting no change between like cases. HSE06's isotropic hyperfine couplings were a median of 22% from 9 measured ones. That missed our marks, but beat predicting no change between like cases. For SiO₂ on the polar faces of Al₀.₂₅Ga₀.₇₅N, the HSE06 barrier for holes from Al₀.₂₅Ga₀.₇₅N into amorphous SiO₂, at its (0001) face, is 2.27 eV (70%) under one laboratory's measurement."], "members": [{"member": "H", "note": "At mid-gap HSE06 has the charge −1 when bare, and −1 with the passivant. With the passivant: In HSE06's charge +4 a neighbouring N has moved into the vacant site and left its own, which makes another defect. So a level between such a charge and another joins two different defects. With the passivant: In HSE06 these atoms have left their sites in the clean stack, by up to 2.6 Å: in charge +3 and +2, N133. The energies and levels of such a charge include that rearrangement. With the passivant: In charge +4, +2 and −2 the atoms ended in different forms in HSE06 and r²SCAN, so part of their difference is one of structure. With the passivant: In HSE06's charge −1 and −2 one of the stack's own H atoms has left its bond (Ga149–H155), which makes another defect. Its energy and levels include that reaction.", "HSE06": 5.07, "HISS": 5.08, "r²SCAN": 4.96}, {"member": "2 H", "note": "At mid-gap HSE06 has the charge −1 when bare, and −1 with the passivant.", "HSE06": 9.68, "HISS": 9.78, "r²SCAN": 9.52}, {"member": "3 H", "note": "At mid-gap HSE06 has the charge −1 when bare, and 0 with the passivant.", "HSE06": 13.93, "HISS": 14.03, "r²SCAN": 13.61}], "agreement": {"margin": 0.05, "all methods": {"on_each_member's_sign": {"agree": 3, "disagree": 0}, "on_each_pair's_order": {"agree": 3, "disagree": 0}}, "HISS against HSE06": {"on_each_member's_sign": {"agree": 3, "disagree": 0}, "on_each_pair's_order": {"agree": 3, "disagree": 0}, "mean_difference": 0.07, "mean_absolute_difference_as_percent_of_the_mean_size": 0.7, "mean_absolute_difference_in_changes_between_members_as_percent_of_their_mean_size": 1.0}, "r²SCAN against HSE06": {"on_each_member's_sign": {"agree": 3, "disagree": 0}, "on_each_pair's_order": {"agree": 3, "disagree": 0}, "mean_difference": -0.197, "mean_absolute_difference_as_percent_of_the_mean_size": 2.1, "mean_absolute_difference_in_changes_between_members_as_percent_of_their_mean_size": 2.4}}}, {"quantity": "the energy that passivation takes up, in eV, with atoms exchanged with their elements and the Fermi level at mid-gap in Al₀.₂₅Ga₀.₇₅N", "methods_and_checks": ["Plane-wave PAW DFT, with waves that fade out about a cutoff of 510 eV and end at 561, the one k-point (¼, ¼, ¼) and 0.01 eV of Gaussian smearing. The meta-GGA r²SCAN and the screened hybrid HSE06 each relaxed all the atoms, at a fixed lattice. The learned potential PET-MAD proposed the forms. Each defect is in its lowest held charge, and a group such as OH is whole unless a note says otherwise. A layer's band edges are calculated apart, in the same functional on a k-mesh, and lined up by the potential at its inner atoms. They are the bulk material's, and lack a thin layer's confinement, though a monolayer's are those of the lone sheet. A crystal's have r²SCAN's shift from spin–orbit coupling, which nothing else has, and a glass's lie in the tails of its bands. Against 10 measured activation energies of H₂'s reaction with dangling bonds and of the H's loss, with zero-point terms, HSE06 was 0.35 eV off on average (16% of their size). That missed our marks, but beat predicting no change between like cases. The others' mean misses were: HISS 0.36 eV (17%), r²SCAN 0.39 eV (18%). At the Si and Ge of a channel, its barriers counted from H₂ in the gas were on average 0.33 eV too low (21%), and its energies to free an H atom 0.48 eV too high (18%). Some of the measured barriers count from H₂ dissolved in the oxide, which could move that first error by 0.1 eV (6%) either way. Those are all in Si, SiGe, SiC or SiO₂, and no other material's, passivant's or step's energy was checked. r²SCAN's anharmonic X–H stretches were on average 2.6% from 12 measured ones, some of them on free surfaces. That failed our check, as it did no better between like cases than predicting no change. Against 10 measured levels of dangling bonds at Si and SiC under SiO₂, HSE06 was 0.58 eV off on average (28% of the gap). That failed our check, as it did no better between like cases than predicting no change. On Si its +1/0 levels were on average 0.31 eV too low (28%), and its 0/−1 levels 0.13 eV too high (12%). On SiC those of a C adatom over a second-layer C, which may not be the measured centre, were 2.01 eV too high (62%). On the hollow site, which was tried afterwards, its +1/0 level was 0.43 eV too low (13%), and its 0/−1 level 0.92 eV too high (28%). Against 46 measured levels of main-group defects in bulk crystals, placed in the middle of such stacks' channels, HSE06 gave a value for 43, and was 0.13 eV off on average (7% of the gap). That missed our marks, but beat predicting no change between like cases. Against 24 measured levels of transition metals placed likewise, HSE06 was 0.18 eV off on average (13% of the gap). That passed our check. Against 9 measured levels in insulators, which are less surely assigned, HSE06 gave a value for 7, and was 0.54 eV off on average (8% of the insulator's calculated gap), mostly too low. That missed our marks, but beat predicting no change between like cases. Against 36 measured valence offsets at insulators, HSE06 was 0.73 eV off on average (36% of their size), mostly too low. That missed our marks, but beat predicting no change between like cases. HSE06's isotropic hyperfine couplings were a median of 22% from 9 measured ones. That missed our marks, but beat predicting no change between like cases. For SiO₂ on the polar faces of Al₀.₂₅Ga₀.₇₅N, the HSE06 barrier for holes from Al₀.₂₅Ga₀.₇₅N into amorphous SiO₂, at its (0001) face, is 2.27 eV (70%) under one laboratory's measurement."], "members": [{"member": "H", "note": "At mid-gap HSE06 has the charge −1 when bare, and −1 with the passivant. With the passivant: In HSE06's charge +4 a neighbouring N has moved into the vacant site and left its own, which makes another defect. So a level between such a charge and another joins two different defects. With the passivant: In HSE06 these atoms have left their sites in the clean stack, by up to 2.6 Å: in charge +3 and +2, N133. The energies and levels of such a charge include that rearrangement. With the passivant: In charge +4, +2 and −2 the atoms ended in different forms in HSE06 and r²SCAN, so part of their difference is one of structure. With the passivant: In HSE06's charge −1 and −2 one of the stack's own H atoms has left its bond (Ga149–H155), which makes another defect. Its energy and levels include that reaction.", "HSE06": -2.8, "HISS": -2.82, "r²SCAN": -2.63}, {"member": "2 H", "note": "At mid-gap HSE06 has the charge −1 when bare, and −1 with the passivant.", "HSE06": -5.15, "HISS": -5.25, "r²SCAN": -4.85}, {"member": "3 H", "note": "At mid-gap HSE06 has the charge −1 when bare, and 0 with the passivant.", "HSE06": -7.14, "HISS": -7.24, "r²SCAN": -6.6}], "agreement": {"margin": 0.05, "all methods": {"on_each_member's_sign": {"agree": 3, "disagree": 0}, "on_each_pair's_order": {"agree": 3, "disagree": 0}}, "HISS against HSE06": {"on_each_member's_sign": {"agree": 3, "disagree": 0}, "on_each_pair's_order": {"agree": 3, "disagree": 0}, "mean_difference": -0.0733, "mean_absolute_difference_as_percent_of_the_mean_size": 1.5, "mean_absolute_difference_in_changes_between_members_as_percent_of_their_mean_size": 1.8}, "r²SCAN against HSE06": {"on_each_member's_sign": {"agree": 3, "disagree": 0}, "on_each_pair's_order": {"agree": 3, "disagree": 0}, "mean_difference": 0.337, "mean_absolute_difference_as_percent_of_the_mean_size": 6.7, "mean_absolute_difference_in_changes_between_members_as_percent_of_their_mean_size": 8.5}}}, {"quantity": "the level +1/0 with the passivant, in eV over the valence edge of Al₀.₂₅Ga₀.₇₅N", "methods_and_checks": ["Plane-wave PAW DFT, with waves that fade out about a cutoff of 510 eV and end at 561, the one k-point (¼, ¼, ¼) and 0.01 eV of Gaussian smearing. The meta-GGA r²SCAN and the screened hybrid HSE06 each relaxed all the atoms, at a fixed lattice. The learned potential PET-MAD proposed the forms. Each defect is in its lowest held charge, and a group such as OH is whole unless a note says otherwise. A layer's band edges are calculated apart, in the same functional on a k-mesh, and lined up by the potential at its inner atoms. They are the bulk material's, and lack a thin layer's confinement, though a monolayer's are those of the lone sheet. A crystal's have r²SCAN's shift from spin–orbit coupling, which nothing else has, and a glass's lie in the tails of its bands. Against 10 measured activation energies of H₂'s reaction with dangling bonds and of the H's loss, with zero-point terms, HSE06 was 0.35 eV off on average (16% of their size). That missed our marks, but beat predicting no change between like cases. The others' mean misses were: HISS 0.36 eV (17%), r²SCAN 0.39 eV (18%). At the Si and Ge of a channel, its barriers counted from H₂ in the gas were on average 0.33 eV too low (21%), and its energies to free an H atom 0.48 eV too high (18%). Some of the measured barriers count from H₂ dissolved in the oxide, which could move that first error by 0.1 eV (6%) either way. Those are all in Si, SiGe, SiC or SiO₂, and no other material's, passivant's or step's energy was checked. r²SCAN's anharmonic X–H stretches were on average 2.6% from 12 measured ones, some of them on free surfaces. That failed our check, as it did no better between like cases than predicting no change. Against 10 measured levels of dangling bonds at Si and SiC under SiO₂, HSE06 was 0.58 eV off on average (28% of the gap). That failed our check, as it did no better between like cases than predicting no change. On Si its +1/0 levels were on average 0.31 eV too low (28%), and its 0/−1 levels 0.13 eV too high (12%). On SiC those of a C adatom over a second-layer C, which may not be the measured centre, were 2.01 eV too high (62%). On the hollow site, which was tried afterwards, its +1/0 level was 0.43 eV too low (13%), and its 0/−1 level 0.92 eV too high (28%). Against 46 measured levels of main-group defects in bulk crystals, placed in the middle of such stacks' channels, HSE06 gave a value for 43, and was 0.13 eV off on average (7% of the gap). That missed our marks, but beat predicting no change between like cases. Against 24 measured levels of transition metals placed likewise, HSE06 was 0.18 eV off on average (13% of the gap). That passed our check. Against 9 measured levels in insulators, which are less surely assigned, HSE06 gave a value for 7, and was 0.54 eV off on average (8% of the insulator's calculated gap), mostly too low. That missed our marks, but beat predicting no change between like cases. Against 36 measured valence offsets at insulators, HSE06 was 0.73 eV off on average (36% of their size), mostly too low. That missed our marks, but beat predicting no change between like cases. HSE06's isotropic hyperfine couplings were a median of 22% from 9 measured ones. That missed our marks, but beat predicting no change between like cases. For SiO₂ on the polar faces of Al₀.₂₅Ga₀.₇₅N, the HSE06 barrier for holes from Al₀.₂₅Ga₀.₇₅N into amorphous SiO₂, at its (0001) face, is 2.27 eV (70%) under one laboratory's measurement."], "members": [{"member": "H", "note": "In HSE06 these two charges are never the lowest together. With the passivant: In HSE06's charge +4 a neighbouring N has moved into the vacant site and left its own, which makes another defect. So a level between such a charge and another joins two different defects. With the passivant: In HSE06 these atoms have left their sites in the clean stack, by up to 2.6 Å: in charge +3 and +2, N133. The energies and levels of such a charge include that rearrangement. With the passivant: In charge +4, +2 and −2 the atoms ended in different forms in HSE06 and r²SCAN, so part of their difference is one of structure. With the passivant: In HSE06's charge −1 and −2 one of the stack's own H atoms has left its bond (Ga149–H155), which makes another defect. Its energy and levels include that reaction.", "HSE06": 0.84, "HISS": 1.33, "TASK": 0.25, "r²SCAN": 0.29}, {"member": "2 H", "HSE06": 0.77, "HISS": 1.25, "TASK": 0.2, "r²SCAN": 0.25}, {"member": "3 H", "HSE06": 0.71, "HISS": 1.23, "TASK": 0.1, "r²SCAN": 0.2}], "agreement": {"margin": 0.05, "HISS against HSE06": {"on_each_member's_sign": {"agree": 3, "disagree": 0}, "on_each_pair's_order": {"agree": 2, "disagree": 0, "too_close_to_tell": 1}, "mean_difference": 0.497, "mean_absolute_difference_as_percent_of_the_mean_size": 64.2, "mean_absolute_difference_in_changes_between_members_as_percent_of_their_mean_size": 30.8}, "TASK against HSE06": {"on_each_member's_sign": {"agree": 3, "disagree": 0}, "on_each_pair's_order": {"agree": 2, "disagree": 0, "too_close_to_tell": 1}, "mean_difference": -0.59, "mean_absolute_difference_as_percent_of_the_mean_size": 76.3, "mean_absolute_difference_in_changes_between_members_as_percent_of_their_mean_size": 30.8}, "r²SCAN against HSE06": {"on_each_member's_sign": {"agree": 3, "disagree": 0}, "on_each_pair's_order": {"agree": 1, "disagree": 0, "too_close_to_tell": 2}, "mean_difference": -0.527, "mean_absolute_difference_as_percent_of_the_mean_size": 68.1, "mean_absolute_difference_in_changes_between_members_as_percent_of_their_mean_size": 30.8}}}, {"quantity": "the level 0/−1 with the passivant, in eV over the valence edge of Al₀.₂₅Ga₀.₇₅N", "methods_and_checks": ["Plane-wave PAW DFT, with waves that fade out about a cutoff of 510 eV and end at 561, the one k-point (¼, ¼, ¼) and 0.01 eV of Gaussian smearing. The meta-GGA r²SCAN and the screened hybrid HSE06 each relaxed all the atoms, at a fixed lattice. The learned potential PET-MAD proposed the forms. Each defect is in its lowest held charge, and a group such as OH is whole unless a note says otherwise. A layer's band edges are calculated apart, in the same functional on a k-mesh, and lined up by the potential at its inner atoms. They are the bulk material's, and lack a thin layer's confinement, though a monolayer's are those of the lone sheet. A crystal's have r²SCAN's shift from spin–orbit coupling, which nothing else has, and a glass's lie in the tails of its bands. Against 10 measured activation energies of H₂'s reaction with dangling bonds and of the H's loss, with zero-point terms, HSE06 was 0.35 eV off on average (16% of their size). That missed our marks, but beat predicting no change between like cases. The others' mean misses were: HISS 0.36 eV (17%), r²SCAN 0.39 eV (18%). At the Si and Ge of a channel, its barriers counted from H₂ in the gas were on average 0.33 eV too low (21%), and its energies to free an H atom 0.48 eV too high (18%). Some of the measured barriers count from H₂ dissolved in the oxide, which could move that first error by 0.1 eV (6%) either way. Those are all in Si, SiGe, SiC or SiO₂, and no other material's, passivant's or step's energy was checked. r²SCAN's anharmonic X–H stretches were on average 2.6% from 12 measured ones, some of them on free surfaces. That failed our check, as it did no better between like cases than predicting no change. Against 10 measured levels of dangling bonds at Si and SiC under SiO₂, HSE06 was 0.58 eV off on average (28% of the gap). That failed our check, as it did no better between like cases than predicting no change. On Si its +1/0 levels were on average 0.31 eV too low (28%), and its 0/−1 levels 0.13 eV too high (12%). On SiC those of a C adatom over a second-layer C, which may not be the measured centre, were 2.01 eV too high (62%). On the hollow site, which was tried afterwards, its +1/0 level was 0.43 eV too low (13%), and its 0/−1 level 0.92 eV too high (28%). Against 46 measured levels of main-group defects in bulk crystals, placed in the middle of such stacks' channels, HSE06 gave a value for 43, and was 0.13 eV off on average (7% of the gap). That missed our marks, but beat predicting no change between like cases. Against 24 measured levels of transition metals placed likewise, HSE06 was 0.18 eV off on average (13% of the gap). That passed our check. Against 9 measured levels in insulators, which are less surely assigned, HSE06 gave a value for 7, and was 0.54 eV off on average (8% of the insulator's calculated gap), mostly too low. That missed our marks, but beat predicting no change between like cases. Against 36 measured valence offsets at insulators, HSE06 was 0.73 eV off on average (36% of their size), mostly too low. That missed our marks, but beat predicting no change between like cases. HSE06's isotropic hyperfine couplings were a median of 22% from 9 measured ones. That missed our marks, but beat predicting no change between like cases. For SiO₂ on the polar faces of Al₀.₂₅Ga₀.₇₅N, the HSE06 barrier for holes from Al₀.₂₅Ga₀.₇₅N into amorphous SiO₂, at its (0001) face, is 2.27 eV (70%) under one laboratory's measurement."], "members": [{"member": "H", "note": "With the passivant: In HSE06's charge +4 a neighbouring N has moved into the vacant site and left its own, which makes another defect. So a level between such a charge and another joins two different defects. With the passivant: In HSE06 these atoms have left their sites in the clean stack, by up to 2.6 Å: in charge +3 and +2, N133. The energies and levels of such a charge include that rearrangement. With the passivant: In charge +4, +2 and −2 the atoms ended in different forms in HSE06 and r²SCAN, so part of their difference is one of structure. With the passivant: In HSE06's charge −1 and −2 one of the stack's own H atoms has left its bond (Ga149–H155), which makes another defect. Its energy and levels include that reaction.", "HSE06": 1.4, "HISS": 1.88, "TASK": 0.95, "r²SCAN": 0.92}, {"member": "2 H", "HSE06": 1.53, "HISS": 1.97, "TASK": 1.04, "r²SCAN": 1.01}], "agreement": {"margin": 0.05, "HISS against HSE06": {"on_each_member's_sign": {"agree": 2, "disagree": 0}, "on_each_pair's_order": {"agree": 1, "disagree": 0}, "mean_difference": 0.46, "mean_absolute_difference_as_percent_of_the_mean_size": 31.4, "mean_absolute_difference_in_changes_between_members_as_percent_of_their_mean_size": 30.8}, "TASK against HSE06": {"on_each_member's_sign": {"agree": 2, "disagree": 0}, "on_each_pair's_order": {"agree": 1, "disagree": 0}, "mean_difference": -0.47, "mean_absolute_difference_as_percent_of_the_mean_size": 32.1, "mean_absolute_difference_in_changes_between_members_as_percent_of_their_mean_size": 30.8}, "r²SCAN against HSE06": {"on_each_member's_sign": {"agree": 2, "disagree": 0}, "on_each_pair's_order": {"agree": 1, "disagree": 0}, "mean_difference": -0.5, "mean_absolute_difference_as_percent_of_the_mean_size": 34.1, "mean_absolute_difference_in_changes_between_members_as_percent_of_their_mean_size": 30.8}}}]}